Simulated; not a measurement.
{"formula": "Nb3In", "space_group": "Pm-3n", "property": "lattice thermal conductivity", "of": {"temperature_K": 300}, "method": {"name": "harmonic phonons by finite displacements in r²SCAN", "program": "Our DFT code for the forces and phonopy 4.13 for the interpolation, with our own scripts for the force constants and sums", "known_error": "In our tests of r²SCAN, 11 of 136 crystals with a measured structure had an imaginary mode, and in 7 crystals whose lowest mode was at 20i to 73i cm⁻¹, VASP's lay within 9 cm⁻¹ of it."}, "notes": ["The electrons are smeared by 0.15 eV, which weakens any anomaly that comes from the Fermi surface.", "In a metal an imaginary mode can depend on the functional: in our test on a compound without moments, one of about 70i cm⁻¹ in r²SCAN was a real 75 in PBEsol.", "The k-points can move a metal's low modes far: in our tests a denser mesh raised one by half in one metal, and made a large imaginary one real in another.", "The remaining notes are on the crystal's structure and ground state.", "A real form can lie above another if it is made at high pressure or temperature. DFT can also misrank two forms, as r²SCAN puts rutile above anatase, and hcp Co above bcc."], "caution": "Some of these results are doubtful; see the notes after them.", "values": {"conductivity_W_per_m_K": null}, "structure": {"cell": {"a": 5.306}, "sites": [["Nb", "6c", 0.25, 0, 0.5], ["In", "2a", 0, 0, 0]], "relaxed_in": "r²SCAN", "starting_structure": "a measured one from the Crystallography Open Database"}, "ground_state": {"method": "r²SCAN", "program": "our DFT code", "energy_above_hull_meV_per_atom": 33, "magnetic_order": "none"}, "notes_on_the_results": {"notes": ["No conductivity was calculated, since the Boltzmann equation needs every phonon to be real.", "There are imaginary modes at 2 of the 4 wavevectors that were calculated. The lowest calculated mode is 57i cm⁻¹ at X. It has 75% of its kinetic energy on Nb and 25% on In. Nb moves furthest. So the crystal, as calculated, would distort at 0 K, unless zero-point motion prevents it. Heat can make such a structure stable, which harmonic phonons can't show.", "The remaining notes are on the crystal's structure and ground state.", "The crystal lies 33 meV per atom above another structure of this formula, one from Alexandria in space group P4/mmm."]}, "run_times": {"this_property": ["Our DFT code, r²SCAN single point (8 atoms, 864 k-points): 14 s on 4 vCPUs (Intel Xeon).", "Our DFT code, r²SCAN single point, 8 runs: from 20 s (8 atoms, 864 k-points) to 92 s (16 atoms, 432 k-points) on 16 vCPUs, summing to 6.4 min.", "phonopy, phonon spectrum and thermal properties from given force constants (8 atoms): 2 s on 4 vCPUs (AMD EPYC).", "phonopy, phonon density of states from given force constants (8 atoms): 1 s on 4 vCPUs (AMD EPYC).", "Together these used 1.7 vCPU-hours."]}}